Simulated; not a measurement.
{"formula": "SrCaTeSe", "space_group": "R3m", "property": "electric field gradients and quadrupole couplings", "method": {"name": "r²SCAN+rVV10", "program": "dft", "known_error": "In our tests on 74 crystals, 83 quadrupole couplings of various elements lay typically 10% from the measured ones, and within 25% four times in five, though small ones can be far off."}, "notes": ["The gradients are for atoms at rest. Vzz is the tensor's principal value of largest size. A coupling is the size of eQVzz/h, for the isotope's tabulated quadrupole moment Q (Stone, IAEA, INDC(NDS)-0833, 2021).", "Spin–orbit coupling is left out, which can move the gradients at and beside Te. In our tests it moved some heavy elements' by next to nothing, and Bi's in Bi₂Se₃ by over half.", "The remaining notes are on the crystal's structure and ground state.", "The gap in r²SCAN+rVV10 is typically 20 to 30% too narrow, by our tests.", "With spin–orbit coupling a gap in r²SCAN+rVV10 is usually too narrow, so it needn't be nearer the real one than the gap without."], "values": {"sites": {"Sr": {"Vzz_1e21_V_per_m2": -0.39, "asymmetry": 0.0, "isotope": "87Sr", "quadrupole_coupling_size_MHz": 2.88, "highest_NQR_line_MHz": 0.48}, "Ca": {"Vzz_1e21_V_per_m2": 0.25, "asymmetry": 0.0, "Vzz_axis": "along c", "isotope": "43Ca", "quadrupole_coupling_size_MHz": 0.249, "highest_NQR_line_MHz": 0.053}, "Te": {"Vzz_1e21_V_per_m2": 4.0, "asymmetry": 0.0}, "Se": {"Vzz_1e21_V_per_m2": -2.4, "asymmetry": 0.0}}}, "structure": {"cell": {"a": 4.442, "c": 21.86}, "sites": [["Sr", "3a", 0, 0, 0], ["Ca", "3a", 0, 0, 0.4895], ["Te", "3a", 0, 0, 0.2401], ["Se", "3a", 0, 0, 0.7486]], "relaxed_in": "r²SCAN+rVV10", "starting_structure": "a calculated one from the Alexandria database"}, "ground_state": {"method": "r²SCAN+rVV10", "program": "dft", "energy_above_hull_meV_per_atom": 42, "magnetic_order": "none"}, "run_times": {"this_property": ["r²SCAN+rVV10 single point with electric field gradients (4 atoms, 338 k-points): 10 s on 4 vCPUs (AMD EPYC)."]}}